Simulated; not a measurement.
{"formula": "Sb3O7", "space_group": "Imma", "property": "electric field gradients and quadrupole couplings", "method": {"name": "r²SCAN", "program": "dft", "known_error": "These runs use's own PAW data, which differ from the ground state's."}, "notes": ["The gradients are for atoms at rest. Vzz is the tensor's principal value of largest size. A coupling is the size of eQVzz/h, for the isotope's tabulated quadrupole moment Q (Stone, IAEA, INDC(NDS)-0833, 2021). A site's number counts its element's sites in the structure's order.", "Spin–orbit coupling is left out, which can move the gradients at and beside Sb. In our tests it moved some heavy elements' by next to nothing, and Bi's in Bi₂Se₃ by over half."], "caution": "Some of these results are doubtful; see the notes after them.", "values": {"sites": {"Sb1": {"Vzz_1e21_V_per_m2": -37.1, "asymmetry": 0.35, "Vzz_axis": "towards a neighbouring O", "isotope": "121Sb", "quadrupole_coupling_size_MHz": 487, "highest_NQR_line_MHz": 143}, "Sb2": {"Vzz_1e21_V_per_m2": -15.0, "asymmetry": 0.54, "Vzz_axis": "towards a neighbouring O", "isotope": "121Sb", "quadrupole_coupling_size_MHz": 197, "highest_NQR_line_MHz": 56.1}, "Sb3": {"Vzz_1e21_V_per_m2": -4.66, "asymmetry": 0.62, "Vzz_axis": "at 36° to its shortest bond (to O)", "isotope": "121Sb", "quadrupole_coupling_size_MHz": 61.2, "highest_NQR_line_MHz": 17.2}, "O1": {"Vzz_1e21_V_per_m2": 8.5, "asymmetry": 0.38, "isotope": "17O", "quadrupole_coupling_size_MHz": 5.26, "highest_NQR_line_MHz": 1.54}, "O2": {"Vzz_1e21_V_per_m2": 14.7, "asymmetry": 0.54, "isotope": "17O", "quadrupole_coupling_size_MHz": 9.1, "highest_NQR_line_MHz": 2.6}, "O3": {"Vzz_1e21_V_per_m2": 19.2, "asymmetry": 0.19, "isotope": "17O", "quadrupole_coupling_size_MHz": 11.9, "highest_NQR_line_MHz": 3.55}, "O4": {"Vzz_1e21_V_per_m2": -12.0, "asymmetry": 0.41, "isotope": "17O", "quadrupole_coupling_size_MHz": 7.44, "highest_NQR_line_MHz": 2.16}}}, "structure": {"cell": {"a": 7.179, "b": 7.251, "c": 10.469}, "sites": [["Sb", "4a", 0, 0, 0], ["Sb", "4b", 0, 0, 0.5], ["Sb", "4c", 0.25, 0.25, 0.25], ["O", "4e", 0, 0.25, 0.187], ["O", "4e", 0, 0.25, 0.5645], ["O", "4e", 0, 0.25, 0.9275], ["O", "16j", 0.2164, 0.0567, 0.3826]], "relaxed_in": "r²SCAN", "starting_structure": "a calculated one from the Materials Project"}, "ground_state": {"method": "r²SCAN", "program": "dft", "energy_above_hull_meV_per_atom": 126, "magnetic_order": "none"}, "notes_on_the_results": {"notes": ["By Löwdin's projections in the DFT code, Sb1's p orbital along the axis of Vzz holds 0.55 electrons, and the two across it 0.53 each on average; Sb2's p orbital along the axis of Vzz holds 0.59 electrons, and the two across it 0.58 each on average; Sb3's p orbital along the axis of Vzz holds 0.58 electrons, and the two across it 0.59 each on average. These counts move charge from anions to cations, so they compare only between sites with like neighbours, and to about 0.03 electron. In our tests an imbalance of under 0.2 electron followed the gradient poorly.", "At O1, O2, O3 and O4, a coarser mesh of k-points may change the gradient by up to a quarter, or by 0.04 × 10²¹ V/m² where it is small.", "The remaining notes are on the crystal's structure and ground state.", "Learned potentials relaxed some other structures of this formula and put them higher, and DFT didn't calculate them, so one may still be lower.", "The ground state's bands, in r²SCAN, touch or overlap only slightly, and that functional can close a real gap."]}, "run_times": {"this_property": ["r²SCAN single point with electric field gradients (20 atoms, 9×9×9 k-mesh): 4.5 min on 4 vCPUs (Intel Xeon).", "r²SCAN single point with electric field gradients on a coarser k-mesh as a check (20 atoms, 7×7×7 k-mesh): 58 s on 4 vCPUs (Intel Xeon).", "r²SCAN single point (20 atoms, 7×7×7 k-mesh): 16 s on 16 vCPUs (AMD EPYC).", "Together these used 26 vCPU-minutes."]}}